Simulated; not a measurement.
{"material": "amorphous Ga₀.₈Zr₀.₂O₁.₆ on SiGe₃", "family": "amorphous insulators on silicon, germanium and other cubic channels", "design": {"channel": "SiGe3", "host": "Ga", "guest": "Zr", "share": 0.2, "nitrogen": 0}, "what": "one periodic stack of amorphous Ga₀.₈Zr₀.₂O₁.₆ and SiGe₃(001), with two interfaces", "formula": "Ga44Zr11Ge64O104Si24", "method": "A stack is periodic, with two abrupt interfaces on SiGe₃(001), and has no native oxide, interlayer, hydrogen or fixed charge. The insulator has just enough extra anions to take the electrons of the faces' cut bonds. The channel is an unstrained, ordered cell of eight atoms, and not a random alloy. The insulator was melted and quenched between the faces by the learned potential PET-MAD, with every mass set to 25 u, under restraints that keep the channel whole, its back bonds free of anions, the anions apart and the film unpolarised. Then r²SCAN relaxed it for up to about eight steps at one k-point, with the channel's inner planes held, and lined up the two sides by the potentials at their atoms. The insulator's edges are medians over 6 cells of the glass alone, which PET-MAD quenched and r²SCAN relaxed. They are from PBE0 with 1/ε∞ of exact exchange, in one snapshot of PET-MAD's zero-point and 300 K vibrations. The channel's edges are HSE06's at r²SCAN's lattice, with the valence edge raised as spin–orbit coupling raises r²SCAN's. The code is our DFT code, but for the channel's lattice and spin–orbit shift and the glass's ε∞, which are VASP's.", "check_against_measurements": {"summary": "This method failed its check, against internal photoemission from one group on 12 channels and photoemission from seven groups on silicon. Between channels, a change in the insulator's conduction edge over the channel's valence edge was 0.68 eV off (root mean square), where 0.5 was allowed and predicting no change gives 0.70. A change of insulator was 0.69 eV off for electrons, against 0.64, and 0.87 for holes, against 0.92. Without silica, both were about twice as far off as predicting no change. Against internal photoemission, the conduction edges of insulators other than silica lay 0.5 eV too low on silicon, on average, and 0.5 eV too high on germanium. Barriers for holes were 0.7 eV too high on average, and Al₂O₃'s and HfO₂'s on silicon 0.9 to 2.3 eV too high. Nine of the alloy channels weren't compared, SiGe among them. The channel's gap, which the barrier for electrons subtracts, is unchecked, as are the density, the permittivity and the bonds.", "properties": {}}, "caveats": ["The potential feels no long-range field, and it sets where the ions near the interface end up, and so the interface's dipole. Melting eight pairs again in r²SCAN moved their mean barriers by up to 0.7 eV, and the standard errors leave that out.", "A stack has a gap if r²SCAN gives it over 0.3 eV at its one k-point. The others are averaged in, and the mean is unsound if they are the majority.", "By our own rule, a cell is partly crystallised if its cations' strongest Bragg peak is over half a perfect crystal's. Glassy ones have 0.15 to 0.4 of it, and some lie between.", "The hybrid's gaps of these glasses can miss those of real films by about 2 eV either way. Silica's is 9.9 eV against a measured 8.9 (Afanas'ev and Stesmans, 2000)."], "this_stack": {"electron_barrier_ev": 0.625, "hole_barrier_ev": 3.682, "r2scan_gap_at_one_k_point_ev": 0.813}, "mean_of_all_stacks": {"electron_barrier_ev": 0.645, "hole_barrier_ev": 3.663, "percent_with_a_gap": 90.0}, "partly_crystallised": false, "strongest_bragg_peak_of_the_cations": 0.167, "mean_atom_of_the_channel_faces": {"bonds_to_insulator_anions": 2.0, "bonds_to_insulator_cations": 0.0, "bonds_along_the_face": 0.0, "share_with_under_four_bonds": 0.0}, "largest_force_left_ev_angstrom": 0.068, "quench_ps": 15.0, "structure_from_learned_potential": {"lattice_angstrom": [[11.229, 0.0, 0.0], [0.0, 11.229, 0.0], [0.0, 0.0, 32.775]], "sites_fractional": [["Ge", 0.9871, 0.9735, 0.4337], ["Ge", 0.2563, 0.2739, 0.4293], ["Ge", 0.9784, 0.4764, 0.4272], ["Ge", 0.2644, 0.7807, 0.4215], ["Ge", 0.4793, 0.9809, 0.4339], ["Ge", 0.7553, 0.2752, 0.4258], ["Ge", 0.4837, 0.4794, 0.4244], ["Ge", 0.7707, 0.7706, 0.4252], ["Ge", 0.3689, 0.1226, 0.3893], ["Ge", 0.3712, 0.6261, 0.3844], ["Ge", 0.8722, 0.1196, 0.3902], ["Ge", 0.8782, 0.6264, 0.3844], ["Si", 0.1244, 0.3794, 0.3835], ["Si", 0.1246, 0.8895, 0.3822], ["Si", 0.6283, 0.3829, 0.3807], ["Si", 0.6243, 0.883, 0.387], ["Si", 0.2506, 0.0065, 0.3424], ["Si", 0.2477, 0.5009, 0.3425], ["Si", 0.7486, 0.0017, 0.3445], ["Si", 0.7523, 0.5055, 0.3417], ["Ge", 0.9989, 0.2461, 0.3448], ["Ge", 0.0057, 0.753, 0.3428], ["Ge", 0.4984, 0.248, 0.3444], ["Ge", 0.5045, 0.752, 0.3441], ["Ge", 0.1264, 0.1236, 0.2998], ["Ge", 0.3736, 0.3764, 0.2998], ["Ge", 0.1264, 0.6236, 0.2998], ["Ge", 0.3736, 0.8764, 0.2998], ["Ge", 0.6264, 0.1236, 0.2998], ["Ge", 0.8736, 0.3764, 0.2998], ["Ge", 0.6264, 0.6236, 0.2998], ["Ge", 0.8736, 0.8764, 0.2998], ["Ge", 0.0014, 0.9986, 0.256], ["Ge", 0.2486, 0.2514, 0.256], ["Ge", 0.0014, 0.4986, 0.256], ["Ge", 0.2486, 0.7514, 0.256], ["Ge", 0.5014, 0.9986, 0.256], ["Ge", 0.7486, 0.2514, 0.256], ["Ge", 0.5014, 0.4986, 0.256], ["Ge", 0.7486, 0.7514, 0.256], ["Ge", 0.3736, 0.1236, 0.2132], ["Ge", 0.3736, 0.6236, 0.2132], ["Ge", 0.8736, 0.1236, 0.2132], ["Ge", 0.8736, 0.6236, 0.2132], ["Si", 0.1264, 0.3764, 0.2132], ["Si", 0.1264, 0.8764, 0.2132], ["Si", 0.6264, 0.3764, 0.2132], ["Si", 0.6264, 0.8764, 0.2132], ["Si", 0.2486, 0.9986, 0.1713], ["Si", 0.2486, 0.4986, 0.1713], ["Si", 0.7486, 0.9986, 0.1713], ["Si", 0.7486, 0.4986, 0.1713], ["Ge", 0.0014, 0.2514, 0.1713], ["Ge", 0.0014, 0.7514, 0.1713], ["Ge", 0.5014, 0.2514, 0.1713], ["Ge", 0.5014, 0.7514, 0.1713], ["Ge", 0.1264, 0.1236, 0.1285], ["Ge", 0.3736, 0.3764, 0.1285], ["Ge", 0.1264, 0.6236, 0.1285], ["Ge", 0.3736, 0.8764, 0.1285], ["Ge", 0.6264, 0.1236, 0.1285], ["Ge", 0.8736, 0.3764, 0.1285], ["Ge", 0.6264, 0.6236, 0.1285], ["Ge", 0.8736, 0.8764, 0.1285], ["Ge", 0.998, 0.0062, 0.0864], ["Ge", 0.2532, 0.2494, 0.082], ["Ge", 0.0119, 0.4905, 0.0839], ["Ge", 0.2534, 0.7449, 0.0866], ["Ge", 0.5096, 0.9975, 0.0815], ["Ge", 0.7502, 0.2497, 0.083], ["Ge", 0.503, 0.5032, 0.0828], ["Ge", 0.7468, 0.7487, 0.0825], ["Ge", 0.3885, 0.1295, 0.0383], ["Ge", 0.3707, 0.6247, 0.0393], ["Ge", 0.8748, 0.1213, 0.0389], ["Ge", 0.8846, 0.6187, 0.045], ["Si", 0.1344, 0.3713, 0.036], ["Si", 0.1352, 0.8847, 0.0519], ["Si", 0.6444, 0.3909, 0.0412], ["Si", 0.6314, 0.8747, 0.035], ["Si", 0.2579, 0.9895, 0.0071], ["Si", 0.2841, 0.4728, 0.9959], ["Si", 0.7946, 0.9654, 0.9966], ["Si", 0.7911, 0.4867, 0.9989], ["Ge", 0.9817, 0.2621, 0.9923], ["Ge", 0.0061, 0.767, 0.0116], ["Ge", 0.5157, 0.2827, 0.9947], ["Ge", 0.4615, 0.7805, 0.9952], ["Ga", 0.0633, 0.0515, 0.532], ["O", 0.4763, 0.2207, 0.7822], ["Ga", 0.9548, 0.4453, 0.8065], ["O", 0.6428, 0.1331, 0.6494], ["O", 0.9999, 0.9709, 0.8174], ["Ga", 0.8231, 0.3264, 0.734], ["O", 0.1785, 0.842, 0.7746], ["O", 0.3047, 0.0347, 0.8156], ["O", 0.0413, 0.5045, 0.4752], ["Ga", 0.8453, 0.7003, 0.7845], ["Zr", 0.6338, 0.2012, 0.816], ["Ga", 0.5809, 0.829, 0.8151], ["Ga", 0.7971, 0.6348, 0.9149], ["O", 0.3362, 0.5356, 0.8249], ["Ga", 0.253, 0.4505, 0.692], ["O", 0.446, 0.9689, 0.6466], ["O", 0.6106, 0.8365, 0.6122], ["O", 0.8184, 0.9359, 0.8633], ["O", 0.3447, 0.4404, 0.7384], ["O", 0.388, 0.3606, 0.4439], ["Ga", 0.4073, 0.068, 0.6905], ["O", 0.9719, 0.7325, 0.82], ["O", 0.0598, 0.0086, 0.4785], ["O", 0.2434, 0.518, 0.9523], ["O", 0.5148, 0.5195, 0.4766], ["O", 0.2117, 0.8334, 0.689], ["Ga", 0.7143, 0.5347, 0.6806], ["O", 0.3648, 0.7235, 0.6156], ["O", 0.4595, 0.728, 0.946], ["Ga", 0.8423, 0.9695, 0.7969], ["Ga", 0.7298, 0.7202, 0.604], ["Zr", 0.6519, 0.6051, 0.5142], ["O", 0.0483, 0.6765, 0.5344], ["Zr", 0.8484, 0.815, 0.6953], ["O", 0.1267, 0.7878, 0.6096], ["O", 0.8716, 0.3688, 0.4449], ["Ga", 0.3612, 0.3545, 0.5868], ["O", 0.5479, 0.9991, 0.8125], ["O", 0.2933, 0.0516, 0.9031], ["Zr", 0.1278, 0.0571, 0.9169], ["Ga", 0.4618, 0.6129, 0.8026], ["O", 0.8479, 0.4386, 0.6918], ["Ga", 0.1118, 0.4592, 0.6174], ["O", 0.9326, 0.4197, 0.5385], ["O", 0.0741, 0.8933, 0.9001], ["O", 0.0668, 0.1592, 0.8679], ["O", 0.1823, 0.4032, 0.5691], ["O", 0.996, 0.2067, 0.9397], ["Ga", 0.198, 0.2349, 0.649], ["O", 0.8426, 0.2076, 0.6945], ["Ga", 0.6078, 0.424, 0.8992], ["Ga", 0.9223, 0.2373, 0.8875], ["Ga", 0.3915, 0.6638, 0.5631], ["O", 0.2957, 0.1996, 0.5987], ["Ga", 0.8929, 0.3202, 0.6529], ["O", 0.2426, 0.364, 0.8817], ["O", 0.2361, 0.0886, 0.6703], ["O", 0.7393, 0.5653, 0.9623], ["O", 0.4421, 0.7346, 0.6938], ["Zr", 0.1006, 0.3646, 0.5156], ["O", 0.0815, 0.5371, 0.7933], ["O", 0.18, 0.2501, 0.4754], ["O", 0.2184, 0.9879, 0.5497], ["O", 0.8747, 0.8693, 0.4482], ["O", 0.9543, 0.3203, 0.7675], ["O", 0.6783, 0.57, 0.6259], ["Ga", 0.1385, 0.298, 0.8483], ["Ga", 0.3431, 0.0676, 0.5718], ["Ga", 0.6321, 0.1605, 0.9097], ["O", 0.2833, 0.3809, 0.6411], ["Ga", 0.6762, 0.5121, 0.8241], ["Zr", 0.7248, 0.0642, 0.7114], ["O", 0.1613, 0.0517, 0.9772], ["O", 0.8763, 0.3805, 0.9814], ["O", 0.7363, 0.6785, 0.7032], ["O", 0.1556, 0.3179, 0.7041], ["O", 0.3742, 0.868, 0.4475], ["Ga", 0.1021, 0.2488, 0.7506], ["O", 0.5265, 0.0395, 0.4805], ["O", 0.98, 0.3671, 0.8554], ["O", 0.9957, 0.9406, 0.6692], ["O", 0.3445, 0.9795, 0.7346], ["Ga", 0.5856, 0.0093, 0.6171], ["O", 0.0469, 0.3036, 0.6336], ["O", 0.5915, 0.6547, 0.8375], ["Ga", 0.0871, 0.7033, 0.7758], ["O", 0.1958, 0.661, 0.8856], ["O", 0.5066, 0.0605, 0.5689], ["O", 0.9513, 0.7185, 0.7408], ["O", 0.4333, 0.2837, 0.5299], ["O", 0.1103, 0.0818, 0.7463], ["Zr", 0.5819, 0.1775, 0.5154], ["Ga", 0.4807, 0.8022, 0.6463], ["Ga", 0.8572, 0.2789, 0.5552], ["O", 0.3935, 0.3803, 0.9878], ["O", 0.5797, 0.0046, 0.9105], ["O", 0.5405, 0.6986, 0.5447], ["O", 0.7419, 0.5126, 0.8824], ["O", 0.5196, 0.1721, 0.8658], ["O", 0.0087, 0.204, 0.5406], ["Ga", 0.9362, 0.5793, 0.5598], ["Ga", 0.4, 0.431, 0.5065], ["O", 0.591, 0.2972, 0.9394], ["Ga", 0.2377, 0.4863, 0.7824], ["Ga", 0.2236, 0.721, 0.6475], ["O", 0.7214, 0.9286, 0.6755], ["Zr", 0.511, 0.3585, 0.7425], ["O", 0.6848, 0.3116, 0.7629], ["Ga", 0.9591, 0.849, 0.8598], ["O", 0.7901, 0.6607, 0.5554], ["Ga", 0.7225, 0.9201, 0.9078], ["O", 0.6712, 0.4425, 0.5392], ["O", 0.8948, 0.8634, 0.989], ["O", 0.658, 0.2493, 0.4663], ["Ga", 0.5356, 0.7059, 0.8975], ["Ga", 0.1352, 0.9838, 0.6964], ["O", 0.0022, 0.9234, 0.5628], ["Ga", 0.0896, 0.7274, 0.9192], ["O", 0.8177, 0.5369, 0.7959], ["O", 0.2694, 0.7258, 0.5322], ["O", 0.9774, 0.5448, 0.6117], ["O", 0.4375, 0.2349, 0.6925], ["O", 0.604, 0.4059, 0.6894], ["O", 0.3514, 0.8966, 0.9873], ["O", 0.1572, 0.7194, 0.4532], ["O", 0.7957, 0.3319, 0.6077], ["O", 0.7112, 0.6847, 0.4643], ["O", 0.2341, 0.6368, 0.7509], ["Ga", 0.5567, 0.2717, 0.6557], ["O", 0.6156, 0.37, 0.8439], ["O", 0.7665, 0.1997, 0.8785], ["Ga", 0.1651, 0.6242, 0.4972], ["O", 0.7363, 0.1771, 0.5438], ["O", 0.178, 0.5685, 0.6617], ["O", 0.4593, 0.7663, 0.7817], ["O", 0.8493, 0.9501, 0.7388], ["O", 0.4863, 0.5372, 0.8997], ["O", 0.1863, 0.3173, 0.7945], ["O", 0.526, 0.3449, 0.6081], ["O", 0.6883, 0.7599, 0.9116], ["O", 0.4832, 0.8345, 0.8643], ["O", 0.9322, 0.7134, 0.9018], ["Ga", 0.9894, 0.8763, 0.6171], ["Ga", 0.1425, 0.8139, 0.5538], ["Ga", 0.6614, 0.4309, 0.5934], ["O", 0.2472, 0.4804, 0.4963], ["Zr", 0.43, 0.0119, 0.8674], ["Zr", 0.2991, 0.5236, 0.8933], ["O", 0.4053, 0.4996, 0.5607], ["O", 0.7384, 0.8222, 0.7957], ["O", 0.5543, 0.0571, 0.728], ["O", 0.5595, 0.5069, 0.776], ["Ga", 0.1516, 0.9915, 0.794], ["O", 0.7703, 0.0186, 0.9514], ["Ga", 0.4353, 0.0561, 0.7743], ["O", 0.7604, 0.1069, 0.7874], ["O", 0.0985, 0.7123, 0.9733], ["O", 0.8621, 0.78, 0.631], ["Zr", 0.3294, 0.7876, 0.7368]]}, "structure_after_r2scan": {"lattice_angstrom": [[11.229, 0.0, 0.0], [0.0, 11.229, 0.0], [0.0, 0.0, 32.775]], "sites_fractional": [["Ge", 0.9811, 0.9666, 0.4326], ["Ge", 0.2506, 0.2699, 0.4281], ["Ge", 0.9736, 0.4724, 0.426], ["Ge", 0.2616, 0.7767, 0.4219], ["Ge", 0.4757, 0.9762, 0.4324], ["Ge", 0.752, 0.2714, 0.4253], ["Ge", 0.4779, 0.4749, 0.4243], ["Ge", 0.7641, 0.7648, 0.4254], ["Ge", 0.3654, 0.1194, 0.3893], ["Ge", 0.3678, 0.6226, 0.3848], ["Ge", 0.8684, 0.1157, 0.3905], ["Ge", 0.8733, 0.6238, 0.3847], ["Si", 0.1217, 0.3782, 0.3831], ["Si", 0.123, 0.8852, 0.3827], ["Si", 0.6258, 0.3808, 0.3815], ["Si", 0.6217, 0.8792, 0.3871], ["Si", 0.2473, 0.0034, 0.342], ["Si", 0.2461, 0.4991, 0.3418], ["Si", 0.7464, 0.9987, 0.3441], ["Si", 0.7494, 0.5029, 0.3413], ["Ge", 0.9964, 0.2437, 0.3445], ["Ge", 0.0033, 0.7502, 0.3427], ["Ge", 0.4962, 0.2467, 0.3442], ["Ge", 0.5019, 0.7493, 0.3438], ["Ge", 0.1264, 0.1236, 0.2998], ["Ge", 0.3736, 0.3764, 0.2998], ["Ge", 0.1264, 0.6236, 0.2998], ["Ge", 0.3736, 0.8764, 0.2998], ["Ge", 0.6264, 0.1236, 0.2998], ["Ge", 0.8736, 0.3764, 0.2998], ["Ge", 0.6264, 0.6236, 0.2998], ["Ge", 0.8736, 0.8764, 0.2998], ["Ge", 0.0014, 0.9986, 0.256], ["Ge", 0.2486, 0.2514, 0.256], ["Ge", 0.0014, 0.4986, 0.256], ["Ge", 0.2486, 0.7514, 0.256], ["Ge", 0.5014, 0.9986, 0.256], ["Ge", 0.7486, 0.2514, 0.256], ["Ge", 0.5014, 0.4986, 0.256], ["Ge", 0.7486, 0.7514, 0.256], ["Ge", 0.3736, 0.1236, 0.2132], ["Ge", 0.3736, 0.6236, 0.2132], ["Ge", 0.8736, 0.1236, 0.2132], ["Ge", 0.8736, 0.6236, 0.2132], ["Si", 0.1264, 0.3764, 0.2132], ["Si", 0.1264, 0.8764, 0.2132], ["Si", 0.6264, 0.3764, 0.2132], ["Si", 0.6264, 0.8764, 0.2132], ["Si", 0.2486, 0.9986, 0.1713], ["Si", 0.2486, 0.4986, 0.1713], ["Si", 0.7486, 0.9986, 0.1713], ["Si", 0.7486, 0.4986, 0.1713], ["Ge", 0.0014, 0.2514, 0.1713], ["Ge", 0.0014, 0.7514, 0.1713], ["Ge", 0.5014, 0.2514, 0.1713], ["Ge", 0.5014, 0.7514, 0.1713], ["Ge", 0.1264, 0.1236, 0.1285], ["Ge", 0.3736, 0.3764, 0.1285], ["Ge", 0.1264, 0.6236, 0.1285], ["Ge", 0.3736, 0.8764, 0.1285], ["Ge", 0.6264, 0.1236, 0.1285], ["Ge", 0.8736, 0.3764, 0.1285], ["Ge", 0.6264, 0.6236, 0.1285], ["Ge", 0.8736, 0.8764, 0.1285], ["Ge", 0.9971, 0.0063, 0.0867], ["Ge", 0.2518, 0.2497, 0.0824], ["Ge", 0.0092, 0.4917, 0.084], ["Ge", 0.2516, 0.7451, 0.0871], ["Ge", 0.5078, 0.9979, 0.0818], ["Ge", 0.7497, 0.2484, 0.0836], ["Ge", 0.5007, 0.5031, 0.0832], ["Ge", 0.746, 0.748, 0.0829], ["Ge", 0.3827, 0.1264, 0.0383], ["Ge", 0.3656, 0.6222, 0.0395], ["Ge", 0.8707, 0.1183, 0.0387], ["Ge", 0.8812, 0.6186, 0.0439], ["Si", 0.1305, 0.3695, 0.0364], ["Si", 0.132, 0.8829, 0.0519], ["Si", 0.6397, 0.3869, 0.042], ["Si", 0.6268, 0.8714, 0.0355], ["Si", 0.2553, 0.9845, 0.0069], ["Si", 0.2766, 0.4711, 0.9966], ["Si", 0.7868, 0.9627, 0.9972], ["Si", 0.7842, 0.4812, 0.0002], ["Ge", 0.9766, 0.2596, 0.9936], ["Ge", 0.0025, 0.7686, 0.0112], ["Ge", 0.5054, 0.2825, 0.997], ["Ge", 0.457, 0.7757, 0.9961], ["Ga", 0.048, 0.0444, 0.5315], ["O", 0.4591, 0.2095, 0.7832], ["Ga", 0.9384, 0.4321, 0.8068], ["O", 0.6261, 0.1192, 0.6498], ["O", 0.9835, 0.9578, 0.818], ["Ga", 0.8057, 0.3134, 0.734], ["O", 0.1619, 0.8297, 0.7765], ["O", 0.2885, 0.0234, 0.8162], ["O", 0.032, 0.5026, 0.4749], ["Ga", 0.8292, 0.6874, 0.7859], ["Zr", 0.6165, 0.1887, 0.8171], ["Ga", 0.5638, 0.8156, 0.816], ["Ga", 0.785, 0.6229, 0.9157], ["O", 0.3207, 0.5209, 0.8253], ["Ga", 0.2351, 0.4381, 0.6922], ["O", 0.4285, 0.9581, 0.6469], ["O", 0.5945, 0.8262, 0.6135], ["O", 0.8033, 0.9233, 0.8642], ["O", 0.3269, 0.4263, 0.7386], ["O", 0.3815, 0.3568, 0.4445], ["Ga", 0.3894, 0.0558, 0.6909], ["O", 0.9553, 0.7195, 0.8213], ["O", 0.0502, 0.0027, 0.4783], ["O", 0.2294, 0.511, 0.9529], ["O", 0.5034, 0.5171, 0.4771], ["O", 0.1934, 0.8214, 0.6901], ["Ga", 0.6985, 0.5214, 0.6805], ["O", 0.3489, 0.7108, 0.6171], ["O", 0.4508, 0.7132, 0.9479], ["Ga", 0.8256, 0.9565, 0.7983], ["Ga", 0.7129, 0.7097, 0.6042], ["Zr", 0.6392, 0.6, 0.5143], ["O", 0.0356, 0.6727, 0.5341], ["Zr", 0.8322, 0.8026, 0.6964], ["O", 0.111, 0.781, 0.6102], ["O", 0.8719, 0.3609, 0.4443], ["Ga", 0.3463, 0.3444, 0.5858], ["O", 0.5294, 0.9858, 0.813], ["O", 0.2789, 0.0421, 0.9027], ["Zr", 0.1145, 0.0462, 0.9179], ["Ga", 0.4455, 0.5989, 0.803], ["O", 0.8313, 0.4244, 0.6916], ["Ga", 0.0975, 0.4466, 0.6164], ["O", 0.9219, 0.414, 0.5376], ["O", 0.0635, 0.8824, 0.8994], ["O", 0.051, 0.1456, 0.8686], ["O", 0.1708, 0.3912, 0.5688], ["O", 0.9867, 0.2, 0.9408], ["Ga", 0.1833, 0.2227, 0.6483], ["O", 0.8254, 0.1938, 0.6946], ["Ga", 0.5939, 0.4118, 0.9006], ["Ga", 0.909, 0.2257, 0.8891], ["Ga", 0.379, 0.6542, 0.5641], ["O", 0.2831, 0.188, 0.5987], ["Ga", 0.8771, 0.3057, 0.6529], ["O", 0.2241, 0.3522, 0.8824], ["O", 0.2175, 0.077, 0.6706], ["O", 0.7276, 0.5539, 0.9627], ["O", 0.4256, 0.7267, 0.6953], ["Zr", 0.0903, 0.3592, 0.5138], ["O", 0.0654, 0.5242, 0.7943], ["O", 0.1711, 0.2468, 0.474], ["O", 0.2038, 0.9798, 0.5491], ["O", 0.8699, 0.8624, 0.4479], ["O", 0.9374, 0.3089, 0.7672], ["O", 0.6634, 0.5584, 0.6259], ["Ga", 0.1221, 0.2841, 0.8488], ["Ga", 0.3302, 0.0595, 0.5698], ["Ga", 0.621, 0.1467, 0.9116], ["O", 0.2679, 0.3686, 0.6413], ["Ga", 0.6603, 0.4994, 0.8253], ["Zr", 0.7073, 0.0511, 0.7131], ["O", 0.1568, 0.0449, 0.977], ["O", 0.8714, 0.3771, 0.9822], ["O", 0.7219, 0.6637, 0.7038], ["O", 0.1382, 0.3054, 0.7042], ["O", 0.3744, 0.8614, 0.4473], ["Ga", 0.0855, 0.2364, 0.7508], ["O", 0.5217, 0.0373, 0.4792], ["O", 0.9633, 0.3533, 0.8554], ["O", 0.9777, 0.9288, 0.67], ["O", 0.3264, 0.9687, 0.7353], ["Ga", 0.5669, 0.9985, 0.6168], ["O", 0.0313, 0.2909, 0.6332], ["O", 0.5752, 0.6415, 0.8376], ["Ga", 0.0707, 0.6907, 0.7772], ["O", 0.1827, 0.6488, 0.8847], ["O", 0.493, 0.0517, 0.5686], ["O", 0.9346, 0.706, 0.7422], ["O", 0.4203, 0.2755, 0.5296], ["O", 0.0938, 0.0695, 0.7472], ["Zr", 0.5738, 0.1746, 0.5139], ["Ga", 0.4638, 0.792, 0.6475], ["Ga", 0.8465, 0.2733, 0.5542], ["O", 0.3895, 0.3835, 0.9862], ["O", 0.5653, 0.9911, 0.9116], ["O", 0.5291, 0.6905, 0.547], ["O", 0.7262, 0.5022, 0.8831], ["O", 0.5077, 0.158, 0.8673], ["O", 0.9964, 0.1979, 0.5395], ["Ga", 0.9243, 0.573, 0.5589], ["Ga", 0.389, 0.4235, 0.5057], ["O", 0.5784, 0.2856, 0.9406], ["Ga", 0.2216, 0.4738, 0.7829], ["Ga", 0.2055, 0.7102, 0.648], ["O", 0.7001, 0.9123, 0.6789], ["Zr", 0.4941, 0.3453, 0.7425], ["O", 0.6676, 0.2961, 0.7627], ["Ga", 0.9447, 0.8375, 0.8611], ["O", 0.7777, 0.6533, 0.556], ["Ga", 0.7084, 0.9078, 0.9093], ["O", 0.6584, 0.4354, 0.5389], ["O", 0.8903, 0.8644, 0.9884], ["O", 0.6531, 0.2493, 0.4664], ["Ga", 0.5221, 0.6932, 0.8988], ["Ga", 0.1172, 0.9721, 0.6971], ["O", 0.9875, 0.9188, 0.5638], ["Ga", 0.0799, 0.7179, 0.9191], ["O", 0.8011, 0.5238, 0.7966], ["O", 0.2572, 0.7183, 0.5341], ["O", 0.9675, 0.5376, 0.6106], ["O", 0.4207, 0.2221, 0.6922], ["O", 0.5881, 0.3925, 0.6895], ["O", 0.3486, 0.8924, 0.9865], ["O", 0.1537, 0.7212, 0.4548], ["O", 0.7832, 0.3236, 0.6072], ["O", 0.703, 0.6807, 0.4654], ["O", 0.2177, 0.6251, 0.7518], ["Ga", 0.5407, 0.2589, 0.6556], ["O", 0.6021, 0.3566, 0.8451], ["O", 0.7534, 0.1881, 0.8802], ["Ga", 0.1538, 0.62, 0.4969], ["O", 0.7255, 0.1708, 0.544], ["O", 0.1622, 0.557, 0.6618], ["O", 0.4421, 0.7526, 0.7826], ["O", 0.8341, 0.9386, 0.7401], ["O", 0.4715, 0.5244, 0.9001], ["O", 0.1687, 0.3038, 0.7949], ["O", 0.5118, 0.3335, 0.6081], ["O", 0.676, 0.7475, 0.9115], ["O", 0.4686, 0.821, 0.8655], ["O", 0.9205, 0.7016, 0.9033], ["Ga", 0.972, 0.867, 0.6173], ["Ga", 0.1292, 0.8077, 0.5544], ["Ga", 0.6466, 0.4196, 0.593], ["O", 0.2362, 0.476, 0.497], ["Zr", 0.4163, 0.9987, 0.8687], ["Zr", 0.2841, 0.5106, 0.8941], ["O", 0.3936, 0.4903, 0.5609], ["O", 0.7216, 0.8087, 0.7967], ["O", 0.5361, 0.0469, 0.729], ["O", 0.5424, 0.4912, 0.7769], ["Ga", 0.1353, 0.9799, 0.7953], ["O", 0.7558, 0.0122, 0.9516], ["Ga", 0.4172, 0.0452, 0.7752], ["O", 0.7427, 0.0931, 0.789], ["O", 0.0963, 0.7156, 0.9729], ["O", 0.8443, 0.7716, 0.6316], ["Zr", 0.3118, 0.7769, 0.738]]}, "definitions": "The barrier for holes is the channel's valence edge less the insulator's, and that for electrons is the insulator's conduction edge less the channel's. By our own rule, the glass's valence edge passes over one filled level for every 20 anions, which in oxides usually puts it 0.2 to 0.7 eV under the highest, and with nitrogen can put it further. Its conduction edge passes over up to as many empty levels that are spread over fewer than ten atoms.", "run_times": ["r²SCAN and HSE06 on the channel's crystal in our DFT code (8 atoms): 227 s on 16 vCPUs (AMD EPYC).", "melt, quench and vibrations of the glass with PET-MAD, 6 runs (117 atoms): 2,547 to 2,969 s each on 4 vCPUs (AMD EPYC).", "r²SCAN relaxation of the glass in our DFT code, 6 runs (117 atoms): 190 to 483 s each on 16 vCPUs (AMD EPYC, Intel Xeon).", "levels of the glass in our DFT code, once with HSE06 and twice with dielectric-dependent PBE0, 6 runs (117 atoms): 322 to 690 s each on 16 vCPUs (AMD EPYC, Intel Xeon).", "melt and quench of the insulator on the channel with PET-MAD, 10 runs (247 atoms): 619 to 1,587 s each on 16 vCPUs (AMD EPYC, Intel Xeon).", "r²SCAN relaxation of the stack in our DFT code, 10 runs (247 atoms): 268 to 1,060 s each on 16 vCPUs (Intel Xeon)."]}